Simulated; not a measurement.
{"formula": "La4PNTe2", "space_group": "P2/m", "property": "electric field gradients and quadrupole couplings", "method": {"name": "r²SCAN+rVV10", "program": "dft", "known_error": "In our tests on 74 crystals, 83 quadrupole couplings of various elements lay typically 10% from the measured ones, and within 25% four times in five, though small ones can be far off."}, "notes": ["The gradients are for atoms at rest. Vzz is the tensor's principal value of largest size. A coupling is the size of eQVzz/h, for the isotope's tabulated quadrupole moment Q (Stone, IAEA, INDC(NDS)-0833, 2021). A site's number counts its element's sites in the structure's order.", "Spin–orbit coupling is left out, which can move the gradients at and beside Te. In our tests it moved some heavy elements' by next to nothing, and Bi's in Bi₂Se₃ by over half."], "caution": "Some of these results are doubtful; see the notes after them.", "values": {"sites": {"La1": {"Vzz_1e21_V_per_m2": -4.26, "asymmetry": 0.51, "isotope": "139La", "quadrupole_coupling_size_MHz": 21.2, "highest_NQR_line_MHz": 4.43}, "La2": {"Vzz_1e21_V_per_m2": 3.18, "asymmetry": 0.89, "isotope": "139La", "quadrupole_coupling_size_MHz": 15.8, "highest_NQR_line_MHz": 3.11}, "P": {"Vzz_1e21_V_per_m2": 0.63, "asymmetry": 0.22}, "N": {"Vzz_1e21_V_per_m2": -0.66, "asymmetry": 0.1, "Vzz_axis": "towards a neighbouring La", "isotope": "14N", "quadrupole_coupling_size_MHz": 0.325, "highest_NQR_line_MHz": 0.252}, "Te1": {"Vzz_1e21_V_per_m2": 5.09, "asymmetry": 0.47}, "Te2": {"Vzz_1e21_V_per_m2": 4.35, "asymmetry": 0.95}}}, "structure": {"cell": {"a": 7.24, "b": 4.187, "c": 7.737, "beta": 108.16}, "sites": [["La", "2m", 0.2849, 0, 0.803], ["La", "2n", 0.2569, 0.5, 0.2046], ["P", "1a", 0, 0, 0], ["N", "1e", 0.5, 0.5, 0], ["Te", "1f", 0, 0.5, 0.5], ["Te", "1g", 0.5, 0, 0.5]], "relaxed_in": "r²SCAN+rVV10", "starting_structure": "a calculated one from the Alexandria database"}, "ground_state": {"method": "r²SCAN+rVV10", "program": "dft", "energy_above_hull_meV_per_atom": 105, "magnetic_order": "none"}, "notes_on_the_results": {"notes": ["By Löwdin's projections, N's p orbital along the axis of Vzz holds 1.39 electrons, and the two across it 1.37 each on average. These counts move charge from anions to cations, so they compare only between sites with like neighbours, and to about 0.03 electron. In our tests an imbalance of under 0.2 electron followed the gradient poorly.", "At La1, La2, P, Te1 and Te2, a coarser mesh of k-points may change the gradient by up to a quarter, or by 0.04 × 10²¹ V/m² where it is small.", "Where the asymmetry is near 1, Vzz's sign and axis say little."]}, "run_times": {"this_property": ["r²SCAN+rVV10 single point with electric field gradients, 2 runs (8 atoms): 23 s (1,760 k-points) and 40 s (864 k-points) on 16 vCPUs.", "r²SCAN+rVV10 single point (8 atoms, 384 k-points): 11 s on 16 vCPUs (AMD EPYC).", "Together these used 20 vCPU-minutes."]}}